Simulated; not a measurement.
{"formula": "Ba2Rh4InSn", "space_group": "P-3m1", "property": "relaxed structure and formation energy", "method": {"name": "r²SCAN", "program": "dft", "known_error": "On alloys and other crystals with few anions or none in our tests, it missed measured formation enthalpies by 0.05 eV per atom and volumes by 1.5% on average. Its competing phases and elements may have used any of our builds. Put on one zero, their energies agreed within 0.13 meV per atom in nine of ten, but about one magnetic run in fifty ended in another state."}, "notes": ["A learned potential took the relaxation's first steps, and DFT finished it. No distortion of lower symmetry was looked for, except any that an order of spins or orbitals brings, so the crystal may be unstable against one.", "In our tests the cohesive energies of 22 transition metals missed by 0.4 eV per atom on average, and a compound carries its elements' errors in proportion.", "The states at the Fermi level are averaged over about 0.1 eV.", "A label such as Rh1 counts that element's sites, in the structure's order.", "The formation energy is relative to bcc Ba, fcc Rh, tetragonal In and grey Sn.", "Our list of phases has no other structure of this formula, so none was compared.", "r²SCAN puts grey tin, the reference for Sn, about 0.1 eV per atom too far below white tin, the metal (against the real difference in Mehl et al., arXiv:2010.07168). So a metal's formation energy can be about 0.1 eV too high for each Sn atom, as our fit to measured intermetallics also finds, with a wide scatter. That changes its energy above the hull only where elemental Sn is a competing phase."], "structure": {"cell": {"a": 4.595, "c": 11.189}, "sites": [["Ba", "2d", "1/3", "2/3", 0.2583], ["Rh", "2d", "1/3", "2/3", 0.5395], ["Rh", "2d", "1/3", "2/3", 0.9878], ["In", "1a", 0, 0, 0], ["Sn", "1b", 0, 0, 0.5]], "relaxed_in": "r²SCAN", "before_relaxation": {"source": "a calculated one from the Open Quantum Materials Database", "space_group": "P-3m1", "cell": {"a": 4.638, "c": 11.272}, "sites": [["Ba", "2d", "1/3", "2/3", 0.2576], ["Rh", "2d", "1/3", "2/3", 0.5388], ["Rh", "2d", "1/3", "2/3", 0.9845], ["In", "1a", 0, 0, 0], ["Sn", "1b", 0, 0, 0.5]]}}, "values": {"formation_energy_eV_per_atom": -0.451, "energy_above_hull_meV_per_atom": 10, "cohesive_energy_eV_per_atom": 4.39, "band_gap_eV": 0.0, "states_at_fermi_level_per_eV_per_atom": 0.42, "unenhanced_sommerfeld_coefficient_mJ_per_K2_per_mol_of_atoms": 0.98, "density_g_per_cm3": 7.46, "volume_Å3_per_atom": 25.58, "magnetic_order": "none", "formation_energy_with_spin_orbit_eV_per_atom": -0.451, "band_gap_with_spin_orbit_eV": 0.0, "states_at_fermi_level_with_spin_orbit_per_eV_per_atom": 0.42, "dimensions_of_bonding": 3, "is_polar": false, "nearest_neighbours_Å": {"Rh–In": 2.66, "Rh–Sn": 2.69, "Ba–Rh": 3.03}, "neighbours": {"Ba": "8 Rh at 3.03 to 3.82 Å, 3 Sn at 3.79 Å and 3 In at 3.92 Å", "Rh1": "3 Sn at 2.69 Å, 3 Rh at 2.80 Å and 4 Ba (1 at 3.15 and 3 at 3.49 Å)", "Rh2": "3 In at 2.66 Å, 3 Rh at 2.67 Å and 4 Ba (1 at 3.03 and 3 at 3.82 Å)", "In": "6 Rh at 2.66 Å and 6 Ba at 3.92 Å [distorted icosahedron]", "Sn": "6 Rh at 2.69 Å and 6 Ba at 3.79 Å [distorted icosahedron]"}, "lowest_mixture_of_other_formulas": [{"formula": "Ba3Rh7In2", "space_group": "R-3m", "share_of_atoms": 0.485, "formation_energy_eV_per_atom": -0.326, "structure_is_from": "Alexandria"}, {"formula": "BaRhSn", "space_group": "P2_1/c", "share_of_atoms": 0.221, "formation_energy_eV_per_atom": -0.675, "structure_is_from": "OQMD"}, {"formula": "BaRh3Sn2", "space_group": "P6/mmm", "share_of_atoms": 0.154, "formation_energy_eV_per_atom": -0.59, "structure_is_from": "Alexandria"}, {"formula": "Ba4Rh9In6", "space_group": "R-3m", "share_of_atoms": 0.14, "formation_energy_eV_per_atom": -0.454, "structure_is_from": "our own calculations"}], "energy_above_that_mixture_meV_per_atom": 10}, "notes_on_the_results": {"notes": ["The values with spin–orbit coupling rest on a further run, with no atom moved. All the others leave it out. The coupling's change in the states at the Fermi level is only rough, above all near a band's edge, since its tetrahedra aren't corrected for the bands' curvature.", "The hull is built from a list of measured and predicted phases of these elements, in the same method. Most of those were relaxed by a learned potential and then loosely by DFT, which in a few left the potential's cell as it was. Where a further search of such a phase's structure and magnetic order ended lower and lowers the hull, that result counts.", "No lower state came from starting with parallel or opposed spins. The first, coarse run had moments, which died in the relaxation."]}, "run_times": {"relaxation_and_ground_state": ["The learned potential PET-MAD, first guess at the structure, which DFT may not use (8 atoms): 12 s on 4 vCPUs (AMD EPYC).", "r²SCAN single point, 8 runs (8 atoms): from 6 s (50 k-points, spin-polarised) to 23 s (243 k-points, spin-polarised, light settings) on 4 vCPUs (AMD EPYC), summing to 2.0 min.", "r²SCAN single point, 3 runs (16 atoms, 128 k-points, spin-polarised, light settings): 13 to 27 s each on 16 vCPUs (AMD EPYC), summing to 59 s.", "r²SCAN relaxation, 2 runs (8 atoms, 243 k-points, spin-polarised, 7 steps): 21 to 22 s each on 16 vCPUs (AMD EPYC).", "r²SCAN single point with band energies (8 atoms, 243 k-points, bands at 139 k-points): 10 s on 16 vCPUs (AMD EPYC).", "r²SCAN single point with density of states (8 atoms, 144 k-points, 1,152-point k-mesh for the density of states): 12 s on 16 vCPUs (AMD EPYC).", "r²SCAN+SOC single point with density of states (8 atoms, 144 k-points, 1,152-point k-mesh for the density of states): 22 s on 16 vCPUs (AMD EPYC).", "Together these used 48 vCPU-minutes."]}}